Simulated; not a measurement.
{"formula": "YScGaAl", "space_group": "F-43m", "property": "orbital make-up of the electronic states", "method": {"name": "r²SCAN, with Löwdin's projections of the states", "program": "our DFT code", "known_error": "In our tests on 61 crystals, our DFT code and VASP agreed within 0.05 eV on a centre and 1 point on a share nine times in ten, but another choice of orbitals often changes a share by 10 to 60% of itself, and typically moves a centre by 0.1 eV, or by 0.3 for an early metal's d and 0.7 for a metal's p."}, "notes": ["Our DFT code projects the states on free atoms' orbitals, made orthogonal by Löwdin's method, and our own script averages over energy, so counts and shares are approximate.", "A shell's centre is the mean energy of the middle 80% of its filled states, over all its element's atoms, and its marks are the means around their 10% and 90% points. Its count includes its share of the bonds, so a formally empty shell has one too.", "Energies are from the Fermi level, and states are counted down to −17 eV. A shell may have gaps between its marks, so its centre is a mean and needn't be a level. Weight in a distant band can pull a mark far out, and the centre too.", "Densities of states are of both spins, and are converged to about 5%, except beside narrow peaks and in dips. Those at the Fermi level are averaged over about 0.1 eV, so beside a steep edge they take in its tail.", "The rest of the states lies in shells that aren't named, such as most elements' outer s, or in no orbital, as between the atoms. Most metals' empty p shells aren't projected on, so their neighbours' counts and shares take in part of that weight.", "The d shells of Y and Sc are wide enough to take in part of the neighbours' states, so their weight in the filled states and at the Fermi level can be too high."], "structure": {"cell": {"a": 6.954}, "sites": [["Y", "4a", 0, 0, 0], ["Sc", "4b", 0.5, 0.5, 0.5], ["Ga", "4c", 0.25, 0.25, 0.25], ["Al", "4d", 0.75, 0.75, 0.75]], "relaxed_in": "r²SCAN", "starting_structure": "a calculated one from the Alexandria database"}, "values": {"filled_shells": {"Y 4d": {"electrons_per_atom": 2.4, "centre_eV": -2.44, "lower_mark_eV": -5.9, "upper_mark_eV": -0.5}, "Sc 3d": {"electrons_per_atom": 1.8, "centre_eV": -1.71, "lower_mark_eV": -5.1, "upper_mark_eV": -0.3}, "Ga 4s": {"electrons_per_atom": 1.2, "centre_eV": -6.7, "lower_mark_eV": -8.0, "upper_mark_eV": -3.7}, "Ga 4p": {"electrons_per_atom": 2.3, "centre_eV": -2.58, "lower_mark_eV": -5.4, "upper_mark_eV": -1.0}, "Al 3p": {"electrons_per_atom": 2.2, "centre_eV": -2.38, "lower_mark_eV": -5.8, "upper_mark_eV": -0.8}}, "states_at_the_fermi_level_per_eV_per_atom": 0.41, "mean_states_per_eV_per_atom_in_ranges_from_the_fermi_level": {"−1.5 to 0 eV": 0.49, "−0.3 to 0 eV": 0.39, "0 to 0.3 eV": 0.38, "0 to 1.5 eV": 1.01}, "shares_at_the_fermi_level_percent": {"Sc 3d": 38, "Y 4d": 28, "Al 3p": 11, "Ga 4p": 8, "Ga 4s": 3, "the rest": 11}, "states_at_the_fermi_level_per_eV_per_atom_of_its_element": {"Y 4d": 0.46, "Sc 3d": 0.63, "Ga 4s": 0.055, "Ga 4p": 0.13, "Al 3p": 0.18}}, "ground_state": {"method": "r²SCAN", "program": "our DFT code", "energy_above_hull_meV_per_atom": 127, "magnetic_order": "none"}, "notes_on_the_results": {"notes": ["Within 1.5 eV of the Fermi level the density of states, per eV and atom and averaged over about 0.1 eV, is highest (1.60) at +0.80 eV. It stays above half of that from +0.48 to +1.38 eV. Within 1.5 eV of the Fermi level it is lowest (0.31) at +0.10 eV."]}, "run_times": {"this_property": ["Our DFT code, r²SCAN single point with density of states (4 atoms, 9×9×9 k-mesh, 16×16×16 k-mesh for the density of states): 28 s on 4 vCPUs (Intel Xeon)."]}}